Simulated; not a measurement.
{"formula": "Mg6FeGa2", "space_group": "P-62m", "property": "Bader charges", "method": {"name": "r²SCAN, with Bader's analysis of the density", "program": "our DFT code", "known_error": "In our tests on over 100 crystals, our DFT code's and VASP's mean charges of an element differed by 0.01 e in the median, and by about 0.3 e at most, in perchlorates, where our DFT code's match a calculation with all the electrons."}, "notes": ["Sites are numbered by element in the order of the structure's list, and are given only where an element's atoms differ by 0.05 e or more.", "A Bader charge is not an oxidation state: in a salt it's usually smaller, and in an alloy it also counts how the atoms share the space.", "Our own script averages the atoms' charges, and gives any maximum of the density on a bond between two like atoms of a non-metal or metalloid to those atoms.", "Electrons between the atoms, as in an electride, count as an atom's unless the density has a maximum there.", "The remaining notes are on the crystal's structure and ground state.", "r²SCAN puts the magnetic metals Cr, Fe and Co too low in energy beside many of their compounds, so one that has been made can seem unstable, most of all where that element is among its competing phases.", "r²SCAN can give a metal moments that are too large, or that the real one lacks, and can choose the wrong order."], "caution": "The crystal's structure or ground state is in some doubt; see the notes after the results.", "values": {"mean_charges_e": {"Mg": 1.41, "Fe": -3.59, "Ga": -2.45}, "charges_of_unlike_sites_e": {"Mg1": 1.44, "Mg2": 1.38}, "mean_basin_volumes_Å3": {"Mg": 7.7, "Fe": 45.6, "Ga": 39.5}}, "structure": {"cell": {"a": 7.979, "c": 3.096}, "sites": [["Mg", "3f", 0.3677, 0, 0], ["Mg", "3g", 0.7145, 0, 0.5], ["Fe", "1a", 0, 0, 0], ["Ga", "2d", "1/3", "2/3", 0.5]], "relaxed_in": "r²SCAN", "starting_structure": "a calculated one from the Alexandria database"}, "ground_state": {"method": "r²SCAN", "program": "our DFT code", "energy_above_hull_meV_per_atom": 111, "magnetic_order": "antiferromagnetic"}, "notes_on_the_results": {"notes": ["The remaining notes are on the crystal's structure and ground state.", "In its magnetic order, a distortion shifts atoms by up to 0.02 Å, which is averaged out in the structure that is given."]}, "run_times": {"this_property": ["Our DFT code, r²SCAN single point with Bader charges (18 atoms, 270 k-points, spin-polarised): 69 s on 16 vCPUs (AMD EPYC)."]}}